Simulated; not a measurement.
{"guest": "Mg", "face": "NiAl(110)", "about": "Mg in place of Ni, from the face inwards. That bears on whether it gathers at the face of a growing film of NiAl, or is buried in it. The face was cut from the crystal with a = 2.88 Å, with Al and Ni outermost.", "method": "Plane-wave PAW DFT in VASP 6.6.1, with its usual datasets at 450 eV. rev-vdW-DF2 made the structures, from the proposals of the learned potential PET-MAD. RPBE, BEEF-vdW and r²SCAN+rVV10 are single points on those, with all lengths scaled to each one's own lattice. The face is an ideal one, in a small cell with no other defect, and energies are electronic unless they say otherwise. The slab is Al36Ni36, 10.3 Å thick with its lowest 24 atoms held, in a cell of 0.70 nm² by 23.7 Å. Its k-mesh is 3×3 for structures and 4×4 shifted for energies, which are extrapolated from a Gaussian smearing of 0.2 eV, and have a dipole correction. The slab's runs have no spin, and each state was tested for a magnet from one start in rev-vdW-DF2. Against rev-vdW-DF2's, lengths are +1.3% in RPBE, +0.7% in BEEF-vdW, -0.7% in r²SCAN+rVV10. The guest is counted from solid Mg, and the atom that it replaces from ferromagnetic solid Ni, which needn't be in equilibrium with this compound.", "search": "One Ni atom was replaced in each of 3 of its planes. At each site, PET-MAD relaxed 32 starts up to 1.5 Å off the site, and DFT the lowest one or two that stayed within 2.4 Å of it and left the other atoms on theirs. Any structure in which whole planes of the film had slid was set aside, even if lower, since these values are for the unfaulted film. The guest may be lower between the atoms, on top of the face, or where a neighbour has filled the site, none of which is sought here, and nor is any barrier.", "known_errors": ["Our check against measurements, mostly quoted ones, had only lone atoms in pure metals, with no halogen and only two on a lattice site. It added the interstitials' zero-point energies. For the deepest H's energy against the enthalpy of solution in the bulk, in 14 cases (H), rev-vdW-DF2 was off by a mean 0.11 eV (24% of their mean size), and by 21% in the changes between them, which met our mark. The first figure is 42% in RPBE, 52% in BEEF-vdW and 23% in r²SCAN+rVV10. For the face's state against the deepest, beside the enthalpy of segregation, in 15 cases (C, S, Si and H), rev-vdW-DF2 was off by a mean 0.29 eV (23% of their mean size), and by 56% in the changes between them, which missed our mark. The first figure is 25% in RPBE, 25% in BEEF-vdW and 30% in r²SCAN+rVV10. Those on a lattice site were off by 0.70 eV (50%) and 0.75 eV (79%), against measurements that we had marked beforehand as weak.", "In random samples, the differences between a case's states and tops moved by a mean 0.01 eV (1% of their mean size) and at most 0.10 eV, in 174 cases, with two more k-points each way in rev-vdW-DF2. Lone atoms' formation energies then moved by a mean 0.01 eV (1% of their mean size) and at most 0.14 eV, in 171 cases. The Bader charges' grid wasn't tested.", "Our DFT code, a second code with its own datasets, differed on the energies between states and tops by a mean 0.02 eV (1% of their mean size) and at most 0.14 eV, in 122 cases, and in r²SCAN+rVV10 by a mean 0.02 eV (1% of their mean size) and at most 0.15 eV, in 122 cases. It didn't repeat the formation energies.", "On lattice sites, a larger slab moved those differences in rev-vdW-DF2 by a mean 0.11 eV (13% of their mean size) and at most 0.53 eV, in 18 cases, and the formation energies by a mean 0.09 eV (5% of their mean size) and at most 0.59 eV, in 20 cases.", "Between the atoms, a larger slab moved those differences in rev-vdW-DF2 by a mean 0.08 eV (4% of their mean size) and at most 0.37 eV, in 9 cases, and the formation energies by a mean 0.05 eV (4% of their mean size) and at most 0.20 eV, in 9 cases.", "With three times the starts, on the same potential, 1 of 119 states and 1 of 15 tops were new or over 0.05 eV lower."], "sites": [{"site_under_the_outermost_atoms_Å": 0.2, "the_guest_lies": "beside or over the vacancy, rather than in it", "formation_energy_eV": {"rev-vdW-DF2": 0.34, "RPBE": 0.46, "BEEF-vdW": 0.47, "r²SCAN+rVV10": 0.36, "range": "0.13 eV, 32% of their mean size", "signs": "agree"}, "energy_over_that_at_4.2_Å_eV": {"rev-vdW-DF2": -1.75, "RPBE": -1.57, "BEEF-vdW": -1.6, "r²SCAN+rVV10": -1.83, "range": "0.26 eV, 15% of their mean size", "signs": "agree"}, "in_rev-vdW-DF2": {"move_off_the_site_Å": 1.21, "height_over_the_clean_face's_outermost_atoms_Å": 1.01, "nearest_neighbours_Å": {"Al": [2.79, 2.79, 2.82, 2.82, 3.37, 3.37], "Ni": [3.02, 3.03]}, "bader_charge_e": 1.23, "largest_move_of_a_film_atom_Å": 0.13, "it_and_its_neighbours_Å": "Mg 0.00 0.00 1.01; Al 1.49 2.11 -0.05; Al -1.49 -2.11 -0.05; Al -2.52 0.68 -0.06; Al 2.52 -0.69 -0.06; Ni -0.94 2.64 -0.12; Ni 0.95 -2.65 -0.12; Al -0.47 1.32 -2.05; Al 0.47 -1.32 -2.05"}}, {"site_under_the_outermost_atoms_Å": 2.1, "the_guest_lies": "in the site", "formation_energy_eV": {"rev-vdW-DF2": 1.77, "RPBE": 1.76, "BEEF-vdW": 1.79, "r²SCAN+rVV10": 1.87, "range": "0.11 eV, 6% of their mean size", "signs": "agree"}, "energy_over_that_at_4.2_Å_eV": {"rev-vdW-DF2": -0.33, "RPBE": -0.26, "BEEF-vdW": -0.28, "r²SCAN+rVV10": -0.31, "range": "0.07 eV, 24% of their mean size", "signs": "agree"}, "in_rev-vdW-DF2": {"move_off_the_site_Å": 0.21, "height_over_the_clean_face's_outermost_atoms_Å": -1.93, "nearest_neighbours_Å": {"Al": [2.61, 2.61, 2.63, 2.63, 2.72, 2.72, 2.72, 2.72], "Ni": [2.65, 2.66, 2.86, 2.86, 2.97, 2.98]}, "bader_charge_e": 1.46, "largest_move_of_a_film_atom_Å": 0.33, "it_and_its_neighbours_Å": "Mg 0.00 0.00 -1.93; Al -1.49 -2.14 -2.12; Al 1.49 2.14 -2.12; Al -2.53 0.71 -2.11; Al 2.53 -0.71 -2.11; Ni -1.87 -0.67 -0.17; Ni 1.87 0.67 -0.17; Al 0.52 -1.44 0.31; Al -0.52 1.44 0.31; Al 0.49 -1.40 -4.21; Al -0.49 1.40 -4.21; Ni 0.96 -2.68 -2.13; Ni -0.96 2.69 -2.13; Ni -1.90 -0.67 -4.12; Ni 1.90 0.67 -4.12"}}, {"site_under_the_outermost_atoms_Å": 4.2, "the_guest_lies": "in the site", "formation_energy_eV": {"rev-vdW-DF2": 2.1, "RPBE": 2.03, "BEEF-vdW": 2.08, "r²SCAN+rVV10": 2.19, "range": "0.16 eV, 8% of their mean size", "signs": "agree"}, "in_rev-vdW-DF2": {"move_off_the_site_Å": 0.07, "height_over_the_clean_face's_outermost_atoms_Å": -4.09, "nearest_neighbours_Å": {"Al": [2.6, 2.6, 2.63, 2.63, 2.64, 2.64, 2.64, 2.64], "Ni": [2.78, 2.79, 2.84, 2.85, 2.87, 2.87]}, "bader_charge_e": 1.46, "largest_move_of_a_film_atom_Å": 0.21, "it_and_its_neighbours_Å": "Mg 0.00 0.00 -4.09; Al -1.48 -2.14 -4.14; Al 1.48 2.14 -4.14; Al -2.53 0.72 -4.14; Al 2.53 -0.72 -4.14; Al -0.51 1.44 -1.93; Al 0.51 -1.44 -1.93; Al -0.51 1.42 -6.26; Al 0.50 -1.42 -6.26; Ni -1.88 -0.66 -2.14; Ni 1.88 0.66 -2.14; Ni -0.96 2.68 -4.10; Ni 0.96 -2.68 -4.10; Ni 1.88 0.67 -6.15; Ni -1.88 -0.67 -6.15"}}], "run_times": ["rev-vdW-DF2 single points on a crystal at several volumes in VASP, 3 runs (1 to 2 atoms): 356 to 495 s each on 16 vCPUs (AMD EPYC).", "RPBE single points on a crystal at several volumes in VASP, 3 runs (1 to 2 atoms): 28 to 41 s each on 16 vCPUs (AMD EPYC).", "BEEF-vdW single points on a crystal at several volumes in VASP, 3 runs (1 to 2 atoms): 380 to 449 s each on 16 vCPUs (AMD EPYC).", "r²SCAN+rVV10 single points on a crystal at several volumes in VASP, 3 runs (1 to 2 atoms): 86 to 168 s each on 16 vCPUs (AMD EPYC).", "a search with the learned potential PET-MAD, 4 runs (72 atoms): 53 to 73 s each on 16 vCPUs (AMD EPYC).", "rev-vdW-DF2 relaxation of a slab in VASP, with the learned potential PET-MAD choosing the steps, 5 runs (72 atoms): 651 to 928 s each on 16 vCPUs (AMD EPYC).", "rev-vdW-DF2 single point on a slab in VASP, with Bader's charges by critic2, 4 runs (72 atoms): 453 to 668 s each on 16 vCPUs (AMD EPYC, Intel Xeon).", "RPBE, BEEF-vdW and r²SCAN+rVV10 single points on a slab in VASP, 4 runs (72 atoms): 2,303 to 3,700 s each on 16 vCPUs (AMD EPYC, Intel Xeon).", "rev-vdW-DF2 test for spin in VASP, 4 runs (72 atoms): 861 to 1,740 s each on 16 vCPUs (AMD EPYC, Intel Xeon)."]}